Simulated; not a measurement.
{"formula": "Gd2Co2Hg", "space_group": "Cmmm", "property": "electric field gradients and quadrupole couplings", "method": {"name": "r²SCAN", "program": "dft", "known_error": "These runs use the DFT code's usual PAW data, as the ground state did."}, "notes": ["The gradients are for atoms at rest. Vzz is the tensor's principal value of largest size. A coupling is the size of eQVzz/h, for the isotope's tabulated quadrupole moment Q (Stone, IAEA, INDC(NDS)-0833, 2021).", "Spin–orbit coupling is left out, which can move the gradients at and beside Gd and Hg. In our tests it moved some heavy elements' by next to nothing, and Bi's in Bi₂Se₃ by over half.", "The gradient at Gd is less sure than the known error says: in our tests on three metals, Gd's was 0.4 to 1.6 times the measured one.", "We haven't compared a gradient at Hg with measurement, so the known error doesn't cover it.", "The gradients are those of the magnetic state, whose order, uneven filling of the orbitals or slight distortion can give a site a gradient or an asymmetry that the structure's symmetry forbids. Where it makes a site's atoms differ, the largest is given. An NQR line leaves out the hyperfine field of that order, which would split it.", "The remaining notes are on the crystal's structure and ground state.", "r²SCAN puts the magnetic metals Cr, Fe and Co too low in energy beside many of their compounds, so one that has been made can seem unstable, most of all where that element is among its competing phases.", "r²SCAN can give a metal moments that are too large, or that the real one lacks, and can choose the wrong order."], "caution": "Some of these results are doubtful; see the notes after them.", "structure": {"cell": {"a": 3.836, "b": 13.793, "c": 3.963}, "sites": [["Gd", "4i", 0, 0.1346, 0], ["Co", "4j", 0, 0.2907, 0.5], ["Hg", "2c", 0.5, 0, 0.5]], "relaxed_in": "r²SCAN", "starting_structure": "a calculated one, made by putting other elements into a structure from the Materials Project or the Crystallography Open Database and relaxing it with the learned potential PET-OMat"}, "values": {"sites": {"Gd": {"Vzz_1e21_V_per_m2": -7.8, "asymmetry": 0.42, "isotope": "155Gd", "quadrupole_coupling_size_MHz": 239, "highest_NQR_line_MHz": 123}, "Co": {"Vzz_1e21_V_per_m2": -3.37, "asymmetry": 0.08, "isotope": "59Co", "quadrupole_coupling_size_MHz": 34.2, "highest_NQR_line_MHz": 7.32}, "Hg": {"Vzz_1e21_V_per_m2": -27.0, "asymmetry": 0.09, "Vzz_axis": "along b (towards a neighbouring Co)", "isotope": "201Hg", "quadrupole_coupling_size_MHz": 253, "highest_NQR_line_MHz": 127}}}, "ground_state": {"method": "r²SCAN", "program": "dft", "energy_above_hull_meV_per_atom": 14, "magnetic_order": "ferrimagnetic"}, "notes_on_the_results": {"notes": ["At Gd and Co, a coarser mesh of k-points may change the gradient by up to a quarter, or by 0.04 × 10²¹ V/m² where it is small."]}, "run_times": {"this_property": ["r²SCAN single point with electric field gradients (5 atoms, 3,822 k-points, spin-polarised): 3.1 min on 16 vCPUs (Intel Xeon).", "r²SCAN single point with electric field gradients on a coarser k-mesh as a check (5 atoms, 1,728 k-points, spin-polarised): 1.8 min on 4 vCPUs (Intel Xeon).", "Together these used 57 vCPU-minutes."]}}